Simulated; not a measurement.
{"formula": "Rb2IF", "space_group": "P4/nmm", "property": "Bader charges", "method": {"name": "r²SCAN+rVV10, with Bader's analysis of the density", "program": "our DFT code", "known_error": "In our tests on over 100 crystals, our DFT code's and VASP's mean charges of an element differed by 0.01 e in the median, and by about 0.3 e at most, in perchlorates, where our DFT code's match a calculation with all the electrons."}, "notes": ["A Bader charge is not an oxidation state: in a salt it's usually smaller, and in an alloy it also counts how the atoms share the space.", "Our own script averages the atoms' charges, and gives any maximum of the density on a bond between two like atoms of a non-metal or metalloid to those atoms.", "The values leave out spin–orbit coupling.", "The remaining notes are on the crystal's structure and ground state.", "The gap of a halide in r²SCAN+rVV10 is typically 25 to 35% too narrow, by our tests.", "With spin–orbit coupling a gap in r²SCAN+rVV10 is usually too narrow, so it needn't be nearer the real one than the gap without."], "values": {"mean_charges_e": {"Rb": 0.85, "I": -0.81, "F": -0.88}, "mean_basin_volumes_Å3": {"Rb": 28.3, "I": 61.5, "F": 17.8}}, "structure": {"origin_choice": 2, "cell": {"a": 5.195, "c": 10.253}, "sites": [["Rb", "2a", 0.75, 0.25, 0], ["Rb", "2c", 0.25, 0.25, 0.3387], ["I", "2c", 0.25, 0.25, 0.7], ["F", "2c", 0.25, 0.25, 0.085]], "relaxed_in": "r²SCAN+rVV10", "starting_structure": "a calculated one from the Alexandria database"}, "ground_state": {"method": "r²SCAN+rVV10", "program": "our DFT code", "energy_above_hull_meV_per_atom": 0, "magnetic_order": "none"}, "run_times": {"this_property": ["Our DFT code, r²SCAN+rVV10 single point with Bader charges (8 atoms, 150 k-points): 28 s on 4 vCPUs (Intel Xeon)."]}}